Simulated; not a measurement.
{"formula": "SrY2Ni4Ga2", "space_group": "C2/m", "property": "orbital make-up of the electronic states", "method": {"name": "r²SCAN, with Löwdin's projections of the states", "program": "our DFT code", "known_error": "In our tests on 61 crystals, our DFT code and VASP agreed within 0.05 eV on a centre and 1 point on a share nine times in ten, but another choice of orbitals often changes a share by 10 to 60% of itself, and typically moves a centre by 0.1 eV, or by 0.3 for an early metal's d and 0.7 for a metal's p."}, "notes": ["Our DFT code projects the states on free atoms' orbitals, made orthogonal by Löwdin's method, and our own script averages over energy, so counts and shares are approximate.", "A shell's centre is the mean energy of the middle 80% of its filled states, over all its element's atoms, and its marks are the means around their 10% and 90% points. Its count includes its share of the bonds, so a formally empty shell has one too.", "Energies are from the Fermi level, and states are counted down to −12 eV, or −17 for Y 4d, Ga 4s and Ga 4p. A shell may have gaps between its marks, so its centre is a mean and needn't be a level. Weight in a distant band can pull a mark far out, and the centre too.", "Densities of states are of both spins, and are converged to about 5%, except beside narrow peaks and in dips. Those at the Fermi level are averaged over about 0.1 eV, so beside a steep edge they take in its tail.", "The rest of the states lies in shells that aren't named, such as most elements' outer s, or in no orbital, as between the atoms. Most metals' empty p shells aren't projected on, so their neighbours' counts and shares take in part of that weight.", "The empty d shell of Sr is projected on for the shares, and not for the counts.", "The d shells of Sr and Y are wide enough to take in part of the neighbours' states, so their weight in the filled states and at the Fermi level can be too high."], "values": {"filled_shells": {"Y 4d": {"electrons_per_atom": 2.1, "centre_eV": -2.12, "lower_mark_eV": -5.1, "upper_mark_eV": -0.3}, "Ni 3d": {"electrons_per_atom": 8.9, "centre_eV": -1.85, "lower_mark_eV": -2.9, "upper_mark_eV": -0.9}, "Ga 4s": {"electrons_per_atom": 1.3, "centre_eV": -6.96, "lower_mark_eV": -8.2, "upper_mark_eV": -3.0}, "Ga 4p": {"electrons_per_atom": 2.8, "centre_eV": -2.69, "lower_mark_eV": -4.6, "upper_mark_eV": -0.5}}, "states_at_the_fermi_level_per_eV_per_atom": 0.61, "mean_states_per_eV_per_atom_in_ranges_from_the_fermi_level": {"−1.5 to 0 eV": 1.03, "−0.3 to 0 eV": 0.63, "0 to 0.3 eV": 0.57, "0 to 1.5 eV": 0.67}, "shares_at_the_fermi_level_percent": {"Ni 3d": 39, "Y 4d": 26, "Ga 4p": 18, "Sr 4d": 6, "Ga 4s": 1, "the rest": 11}, "states_at_the_fermi_level_per_eV_per_atom_of_its_element": {"Sr 4d": 0.3, "Y 4d": 0.71, "Ni 3d": 0.53, "Ga 4s": 0.029, "Ga 4p": 0.49}}, "structure": {"cell": {"a": 10.343, "b": 4.09, "c": 7.998, "beta": 99.28}, "sites": [["Sr", "2a", 0, 0, 0], ["Y", "4i", 0.3779, 0, 0.6159], ["Ni", "4i", 0.0904, 0, 0.6257], ["Ni", "4i", 0.2577, 0, 0.9109], ["Ga", "4i", 0.3179, 0, 0.224]], "relaxed_in": "r²SCAN", "starting_structure": "a calculated one from the Open Quantum Materials Database"}, "ground_state": {"method": "r²SCAN", "program": "our DFT code", "energy_above_hull_meV_per_atom": 39, "magnetic_order": "none"}, "notes_on_the_results": {"notes": ["Within 1.5 eV of the Fermi level the density of states, per eV and atom and averaged over about 0.1 eV, is highest (2.17) at the lower end of that range. Within 1.5 eV of the Fermi level it is lowest (0.50) at +0.10 eV."]}, "run_times": {"this_property": ["Our DFT code, r²SCAN single point with density of states, 2 runs (9 atoms, 405 k-points, 2,601-point k-mesh for the density of states): 55 to 59 s each on 16 vCPUs (AMD EPYC).", "Of these, the runs added for the analysis of the shells (methods run: r²SCAN) used 15 vCPU-minutes.", "Of these, the runs added for the analysis of the Fermi level (methods run: r²SCAN) used 16 vCPU-minutes.", "A calculation may also rest on runs that weren't added for it."]}}